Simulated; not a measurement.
{"formula": "Sc3Zn2Ga", "space_group": "P-3m1", "property": "Bader charges", "method": {"name": "r²SCAN, with Bader's analysis of the density", "program": "our DFT code", "known_error": "In our tests on over 100 crystals, our DFT code's and VASP's mean charges of an element differed by 0.01 e in the median, and by about 0.3 e at most, in perchlorates, where our DFT code's match a calculation with all the electrons."}, "notes": ["A Bader charge is not an oxidation state: in a salt it's usually smaller, and in an alloy it also counts how the atoms share the space.", "Our own script averages the atoms' charges, and gives any maximum of the density on a bond between two like atoms of a non-metal or metalloid to those atoms.", "Electrons between the atoms, as in an electride, count as an atom's unless the density has a maximum there."], "structure": {"cell": {"a": 4.709, "c": 5.783}, "sites": [["Sc", "1a", 0, 0, 0], ["Sc", "2d", "1/3", "2/3", 0.3355], ["Zn", "2d", "1/3", "2/3", 0.8474], ["Ga", "1b", 0, 0, 0.5]], "relaxed_in": "r²SCAN", "starting_structure": "a calculated one from the Alexandria database"}, "values": {"mean_charges_e": {"Sc": 1.43, "Zn": -1.29, "Ga": -1.71}, "mean_basin_volumes_Å3": {"Sc": 12.2, "Zn": 23.5, "Ga": 27.3}}, "ground_state": {"method": "r²SCAN", "program": "our DFT code", "energy_above_hull_meV_per_atom": 0, "magnetic_order": "none"}, "run_times": {"this_property": ["Our DFT code, r²SCAN single point with Bader charges (6 atoms, 972 k-points): 15 s on 4 vCPUs (AMD EPYC)."]}}